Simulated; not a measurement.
{"formula": "CuTa2O6", "space_group": "P-1", "property": "electric field gradients and quadrupole couplings", "method": {"name": "r²SCAN+U (U = 3 eV on Cu)", "program": "dft", "known_error": "In our tests on 74 crystals, none a known magnet or with a U, 83 quadrupole couplings lay typically 10% from the measured ones, but small ones can be far off, and in four salts with nearly degenerate d orbitals Fe's Mössbauer splittings were mostly 1.6 to 3 times too large."}, "notes": ["The gradients are for atoms at rest. Vzz is the tensor's principal value of largest size. A coupling is the size of eQVzz/h, for the isotope's tabulated quadrupole moment Q (Stone, IAEA, INDC(NDS)-0833, 2021). A site's number counts its element's sites in the structure's order.", "Spin–orbit coupling is left out, which can move the gradients at and beside Ta. In our tests it moved some heavy elements' by next to nothing, and Bi's in Bi₂Se₃ by over half.", "The gradients are those of the magnetic state, whose order, uneven filling of the orbitals or slight distortion can give a site a gradient or an asymmetry that the structure's symmetry forbids. Where it makes a site's atoms differ, the largest is given. An NQR line leaves out the hyperfine field of that order, which would split it.", "The remaining notes are on the crystal's structure and ground state.", "In our tests on ten oxides and oxychlorides of divalent Cu, the gap in r²SCAN with a U missed measured ones by 0.4 eV on average, and was from 1.0 too narrow to 0.4 too wide.", "r²SCAN+U can choose the wrong magnetic order, or give one to a crystal that really has none."], "caution": "The crystal's structure or ground state is in some doubt; see the notes after the results.", "structure": {"cell": {"a": 3.845, "b": 5.161, "c": 6.453, "alpha": 67.74, "beta": 79.21, "gamma": 70.97}, "sites": [["Cu", "1a", 0, 0, 0], ["Ta", "2i", 0.1681, 0.276, 0.3624], ["O", "2i", 0.014, 0.6823, 0.2952], ["O", "2i", 0.2452, 0.2036, 0.1026], ["O", "2i", 0.3133, 0.8224, 0.5724]], "relaxed_in": "r²SCAN+U (U = 3 eV on Cu)", "starting_structure": "a calculated one from the Open Quantum Materials Database"}, "values": {"sites": {"Cu": {"Vzz_1e21_V_per_m2": -14.5, "asymmetry": 0.1, "Vzz_axis": "at 90° to its shortest bond (to O)", "isotope": "63Cu", "quadrupole_coupling_size_MHz": 77.2, "highest_NQR_line_MHz": 38.6}, "Ta": {"Vzz_1e21_V_per_m2": -22.2, "asymmetry": 0.79, "isotope": "181Ta", "quadrupole_coupling_size_MHz": 1704, "highest_NQR_line_MHz": 340}, "O1": {"Vzz_1e21_V_per_m2": 3.52, "asymmetry": 0.46, "isotope": "17O", "quadrupole_coupling_size_MHz": 2.18, "highest_NQR_line_MHz": 0.628}, "O2": {"Vzz_1e21_V_per_m2": 3.99, "asymmetry": 0.45, "isotope": "17O", "quadrupole_coupling_size_MHz": 2.47, "highest_NQR_line_MHz": 0.713}, "O3": {"Vzz_1e21_V_per_m2": -4.84, "asymmetry": 0.57, "isotope": "17O", "quadrupole_coupling_size_MHz": 2.99, "highest_NQR_line_MHz": 0.851}}}, "ground_state": {"method": "r²SCAN+U", "program": "dft", "energy_above_hull_meV_per_atom": 60, "magnetic_order": "antiferromagnetic"}, "notes_on_the_results": {"notes": ["By Löwdin's projections, Cu's d orbitals hold 9.23 electrons, and dxy + dx²−y² − (dxz + dyz)/2 − dz² is −0.68, with z along the axis of Vzz. These counts move charge from anions to cations, so they compare only between sites with like neighbours, and to about 0.03 electron. A positive imbalance makes Vzz more positive, but uneven p orbitals, which aren't counted, often outweigh it.", "The remaining notes are on the crystal's structure and ground state.", "The crystal lies 60 meV per atom above another structure of this formula, one from OQMD in space group Pmmm.", "The electrons with a U may settle in several states, and this is the lowest that a search found in this cell."]}, "run_times": {"this_property": ["r²SCAN+U single point with electric field gradients (18 atoms, 175 k-points, spin-polarised): 19 s on 16 vCPUs (AMD EPYC).", "r²SCAN+U single point (18 atoms, 175 k-points, spin-polarised): 30 s on 16 vCPUs (AMD EPYC).", "Together these used 13 vCPU-minutes."]}}